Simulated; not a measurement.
{"property": "the formation energy of a kink in a step, from a kinked vicinal face", "crystal": "bcc W", "terrace": "(110)", "step": "the step along [001]", "kinked_faces": "(10 5 -1)", "series": ["Kinks in the step along [001] on W(110), by the kinks' spacing", "Kinks every 2.5 periods in the step along [001] between the (110) terraces of bcc crystals, by the crystal"], "method": "Plane-wave PAW DFT in VASP 6.6.1, in r²SCAN+rVV10, PBEsol, RPBE and LDA, with the dataset W_sv (made for PBE), a cutoff of 400 eV and 0.3 eV of first-order Methfessel–Paxton smearing, from which the energies are extrapolated to none. In rVV10, b is 11.95. PBEsol relaxed the atoms, keeping their symmetry, until no force passed 0.008 eV/Å, with rough real-space projectors and at least 14 k-points in the whole zone. Each method's energy is a single point on that structure, stretched to the method's own bulk lattice, on at least 70 k-points in PBEsol and as dense a mesh in the others. Each slab's energy includes a small correction for the truncation of its Ewald sum. The runs have no spin. There is no spin–orbit, zero-point or thermal term. No reconstruction was tried, though some real faces and edges have one.", "definitions": "At a kink a step moves sideways by one row of atoms. Its energy is that of a vicinal face with regularly kinked steps, less that of its terraces, from flat slabs, and less that of the same length of straight step, from a vicinal face with nearly the same terraces' width and thickness. It includes the kinks' interaction at this spacing. Each slab was cut from the bulk crystal with a centre of inversion, so that its two faces are alike, and no atom is held. Lengths are in Å, and atoms are listed from the outermost in. Neighbours are those within 3.28 Å as cut. An atom's move and the mean change in its distances to them are from the slab as cut. Its d centre is the mean energy of its filled d states, relative to the Fermi level.", "changes_in_PBEsol's_kink_energy_in_numerical_checks": {"slabs about 12.5 Å thick in place of 18": "+24 meV (45%)", "a k-mesh about 1.25 times as coarse each way": "+1 meV (2%)"}, "trial_with_spin": "In r²SCAN+rVV10, on the relaxation's k-mesh and begun with 1 μB on each transition-metal atom, the thinner kinked slab kept no moment over 0.05 μB.", "straight_step's_energy_at_this_thickness_meV_per_period": {"r²SCAN+rVV10": 1028, "PBEsol": 954, "RPBE": 871, "LDA": 953}, "in_PBEsol": {"kinked_slabs": [{"kinks'_spacing_ang": 7.9, "terraces'_mean_width_ang": 6.7, "missing_neighbours_per_kink_beyond_the_straight_step's": 1.0, "fall_in_the_kink's_energy_by_relaxation_meV": 85, "face": "(10 5 -1)", "atoms": {"W": 60}, "thickness_in_the_terrace's_layers": 8.0, "cell_ang": [[8.201, 0.0, 0.0], [1.822, 6.819, 0.0], [0.0, 0.0, 28.6]], "upper_face's_atoms_that_lack_neighbours": ["W at 3.36 3.43 22.38; 7 neighbours; moved by +0.02 -0.06 -0.21; bonds -3.7%; d centre -2.18 eV", "W at 6.36 2.57 22.13; 8 neighbours; moved by -0.02 -0.11 -0.18; bonds -2.9%; d centre -2.25 eV", "W at 1.27 1.89 21.91; 9 neighbours; moved by +0.05 +0.03 -0.12; bonds -2.1%; d centre -2.33 eV", "W at 4.27 1.09 21.68; 10 neighbours; moved by +0.02 +0.03 -0.07; bonds -1.9%; d centre -2.63 eV", "W at 7.30 0.29 21.42; 10 neighbours; moved by +0.01 +0.05 -0.05; bonds -1.3%; d centre -2.52 eV", "W at 3.94 6.30 21.18; 11 neighbours; moved by -0.01 +0.05 -0.01; bonds -0.4%; d centre -2.42 eV", "W at 7.00 5.48 20.88; 11 neighbours; moved by +0.01 +0.04 -0.03; bonds -0.2%; d centre -2.39 eV", "W at 1.82 4.64 20.66; 12 neighbours; moved by -0.01 +0.01 +0.03; bonds -0.4%; d centre -2.69 eV", "W at 4.86 3.82 20.37; 13 neighbours; moved by +0.00 +0.01 +0.02; bonds -0.6%; d centre -3.10 eV", "W at 7.90 3.02 20.08; 13 neighbours; moved by +0.00 +0.02 +0.02; bonds -0.5%; d centre -3.03 eV"]}], "straight_slab": {"terraces'_width_ang": 6.7, "face": "(210)", "atoms": {"W": 24}, "thickness_in_the_terrace's_layers": 8.0, "cell_ang": [[3.156, 0.0, 0.0], [0.0, 7.058, 0.0], [0.0, 0.0, 28.2]], "upper_face's_atoms_that_lack_neighbours": ["W at 0.79 3.11 22.02; 8 neighbours; moved by +0.00 -0.07 -0.20; bonds -3.0%; d centre -2.20 eV", "W at 2.37 1.10 21.45; 10 neighbours; moved by +0.00 +0.04 -0.06; bonds -1.6%; d centre -2.57 eV", "W at 0.79 6.04 20.81; 11 neighbours; moved by +0.00 +0.04 +0.00; bonds -0.2%; d centre -2.38 eV", "W at 2.37 3.89 20.12; 13 neighbours; moved by +0.00 +0.01 +0.02; bonds -0.6%; d centre -3.04 eV"]}}, "bulk_lattices_ang": {"r²SCAN+rVV10": {"a": 3.168}, "PBEsol": {"a": 3.156}, "RPBE": {"a": 3.198}, "LDA": {"a": 3.142}}, "doubts": ["Some of these results are doubtful; see the notes after them."], "notes_on_the_results": {"doubts": ["A numerical check moves PBEsol's -53 meV by 24 meV, so the values may be off by about as much.", "In at least one method the cheapest pair of kinks has a negative energy, which would make the straight step unstable, unless it comes from numerical error or from the kinks' interaction at this close spacing."]}, "run_times": ["r²SCAN+rVV10 fit of a bulk lattice, in VASP (1 atoms): 93 s on 16 vCPUs (AMD EPYC).", "PBEsol fit of a bulk lattice, in VASP (1 atoms): 35 s on 16 vCPUs (AMD EPYC).", "RPBE fit of a bulk lattice, in VASP (1 atoms): 32 s on 16 vCPUs (AMD EPYC).", "LDA fit of a bulk lattice, in VASP (1 atoms): 31 s on 16 vCPUs (AMD EPYC).", "PBEsol relaxation of a slab, in VASP, 11 runs (4 to 24 atoms): 113 to 1,343 s each on 16 vCPUs (AMD EPYC, Intel Xeon).", "r²SCAN+rVV10 single point of a slab, in VASP, 10 runs (4 to 24 atoms): 396 to 3,682 s each on 16 vCPUs (AMD EPYC, Intel Xeon).", "PBEsol relaxation of a slab, in VASP, 2 runs (42 to 60 atoms): 866 to 1,830 s each on 32 vCPUs (AMD EPYC).", "r²SCAN+rVV10 single point of a slab, in VASP, 2 runs (42 to 60 atoms): 498 to 10,919 s each on 32 vCPUs (Intel Xeon).", "PBEsol single point of a slab, in VASP, 12 runs (4 to 24 atoms): 134 to 1,195 s each on 16 vCPUs (AMD EPYC, Intel Xeon).", "PBEsol single point of a slab, in VASP, 3 runs (42 to 60 atoms): 1,782 to 4,692 s each on 32 vCPUs (AMD EPYC).", "RPBE single point of a slab, in VASP, 10 runs (4 to 24 atoms): 177 to 1,375 s each on 16 vCPUs (AMD EPYC, Intel Xeon).", "RPBE single point of a slab, in VASP (60 atoms): 3,439 s on 32 vCPUs (Intel Xeon).", "LDA single point of a slab, in VASP, 10 runs (4 to 24 atoms): 132 to 1,572 s each on 16 vCPUs (AMD EPYC).", "LDA single point of a slab, in VASP (60 atoms): 5,124 s on 32 vCPUs (AMD EPYC)."]}